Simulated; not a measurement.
{"formula": "Gd3NbO7", "space_group": "C222_1", "property": "pair of antisites", "of": {"defect": "Gd and Nb on each other's sites", "charge": 0}, "method": {"name": "r²SCAN supercell, relaxed in a fixed cell", "program": "dft", "known_error": "It wasn't checked against measurement; in seven tests a larger cell changed it by up to 0.34 eV, and may change it by more where the two atoms aren't neighbours or leave their sites."}, "notes": ["Two nearby atoms of unlike elements, from among Gd and Nb, were exchanged in an antiferromagnetic supercell of 66 atoms that repeats every 10.0 Å, and all atoms were relaxed in the fixed cell.", "Only the neutral defect was calculated, though in a crystal with a gap a charged one may cost less.", "An element's sites are numbered in the order in which the structure lists them.", "The remaining notes are on the crystal's structure and ground state.", "In a wide-gap oxide of Ti, V, Nb, Ta, Mo or W, the gap in r²SCAN is typically 0 to 15% below the measured edge of absorption, by our tests.", "r²SCAN can choose the wrong magnetic order, or give one to a crystal that really has none."], "caution": "The crystal's structure or ground state is in some doubt; see the notes after the results.", "structure": {"cell": {"a": 7.6, "b": 10.618, "c": 7.522}, "sites": [["Gd", "4a", 0.0347, 0, 0], ["Gd", "8c", 0.2325, 0.2685, 0.7593], ["Nb", "4a", 0.5023, 0, 0], ["O", "4b", 0, 0.1288, 0.25], ["O", "4b", 0, 0.5654, 0.25], ["O", "4b", 0, 0.8612, 0.25], ["O", "8c", 0.1763, 0.373, 0.0439], ["O", "8c", 0.2041, 0.3778, 0.4772]], "relaxed_in": "r²SCAN", "starting_structure": "a calculated one from the Materials Project"}, "values": {"energy_to_exchange_two_nearby_atoms_eV": 1.5}, "ground_state": {"method": "r²SCAN", "program": "dft", "energy_above_hull_meV_per_atom": 0, "magnetic_order": "antiferromagnetic", "kind_of_order_is_decided_in_this_method": false}, "notes_on_the_results": {"notes": ["The cheapest pair is Gd2–Nb (3.52 Å), whose exchange takes 1.50 eV.", "The mean distance to the atoms that were nearest to each site goes from 2.36 to 2.09 Å with Nb on Gd2's site (7 O, which end at 1.96 to 2.18 Å) and from 1.99 to 2.25 Å with Gd on Nb's site (6 O). The distances that shorten by 0.4 Å or more, to under 3.6 Å, are 1 Nb–O from 2.45 to 1.99 Å, 1 Gd–O from 3.06 to 2.43 Å, 1 Gd–O from 3.06 to 2.54 Å, 1 O–O from 3.31 to 2.65 Å, 1 O–O from 3.14 to 2.65 Å, 2 O–O from 3.29 to 2.78 Å and 1 more, which may include new bonds.", "The exchanged atoms' moments: Gd −6.8 μB, against −6.8 on its own site. Each is counted in a sphere whose size follows the atom's shortest bond, so part of a change can come from that. The crystal's gap in r²SCAN is 3.24 eV, and the swap leaves no level deep in it, and no free electrons or holes.", "A learned potential (PET-OMat) gave DFT its first guesses, and found no other low minimum by pushing the atoms around this pair, leaving aside any in which it goes back. Also relaxed: Gd2–Nb (4.00 Å), 0.10 eV higher; Gd2–Nb (3.95 Å), 0.26 eV higher; Gd2–Nb (3.61 Å), 0.32 eV higher; Gd1–Nb (3.55 Å), 0.66 eV higher. A further pair was relaxed only with that potential, which puts Gd1–Nb (4.05 Å) higher, though it can misrank them.", "The remaining notes are on the crystal's structure and ground state.", "The magnetic order is undecided, since the lowest states are too close to rank with confidence.", "The gap depends on the order: in r²SCAN and on the same k-points, another state, with a net moment of 7.0 μB per formula unit, has a gap that is 0.16 eV narrower."]}, "run_times": {"this_property": ["The learned potential PET-OMat, relaxations of a supercell with an antisite pair (66 atoms, 6 defect positions): 93 s on 16 vCPUs (AMD EPYC).", "r²SCAN relaxation in a fixed cell, 6 runs (66 atoms, 9 k-points, spin-polarised): from 91 s (6 steps) to 2.6 min (9 steps) on 16 vCPUs (AMD EPYC), summing to 13 min.", "r²SCAN single point, 18 runs (spin-polarised): from 28 s (22 atoms, 72 k-points) to 2.0 min (66 atoms, 24 k-points) on 16 vCPUs (AMD EPYC), summing to 19 min.", "r²SCAN single point (22 atoms, 3×3×3 k-mesh, spin-polarised): 36 s on 4 vCPUs (AMD EPYC).", "Together these used 9.0 vCPU-hours.", "Its runs, timed or not, include those on the perfect crystal."]}}